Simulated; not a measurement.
{"step": "BHF2* → BF2* + H*", "face": "Rh(111)", "about": "Part of a network of reactions for the thermal atomic layer deposition of Rh on itself. The slab was cut from the crystal at rev-vdW-DF2's lattice (a = 3.811 Å), and is 6.6 Å thick, with its lowest 50% of atoms held. In rev-vdW-DF2's tests of this slab with Cl, CO and an adatom, a finer k-mesh than the energies' moved an energy of adsorption by up to 0.01 eV (0.6%), a wider cell (where the site was the same) by 0.04 eV (2.1%), and more held layers by 0.06 eV (3.0%), where the percentages are of those energies' mean size. The clean slab has no moment in rev-vdW-DF2, but r²SCAN+rVV10 has a magnetic state that is 3 meV an atom lower, which isn't used.", "method": "Plane-wave PAW DFT in our DFT code. rev-vdW-DF2 made the structures and vibrations, from starts that learned potentials proposed, and r²SCAN+rVV10, optB88-vdW and RPBE are single points on those structures. optB88-vdW is close kin to rev-vdW-DF2, so their agreement shows little, and RPBE has no dispersion, so it binds large fragments too weakly. A star marks what is adsorbed. Each fragment is alone in its cell on a clean face, where a film that grows is crowded and rough. Energies are electronic, with no zero-point energy unless they say so. The slab is Rh64, with its lowest 32 atoms held, in a cell of 1.01 nm² by 25 Å, with a dipole correction. Its k-mesh is 2×2 shifted for structures and 3×3 shifted for energies, which are extrapolated from a Gaussian smearing of 0.2 eV. Each energy had a search for lower electronic states. rev-vdW-DF2's also tested for a magnet, and the other methods have spin only where it found one. Wavenumbers are with the slab held still, so by the reduced mass the stretch of a bond to one of its atoms is too low, by up to about half where that atom is much the lighter. Reactants and products are each at their lowest found, and apart, from runs that aren't among those timed here. Free molecules and solids were relaxed in rev-vdW-DF2 too, in cells and meshes of their own, and each method has one cutoff for them and the slab. Atoms count as bonded within 1.22 times the sum of their covalent radii plus 0.1 Å, and hollows of different stacking aren't told apart.", "search": "The learned potential PET-MAD began 18 scans and 40 guesses with the bonds half made, and refined the lowest, which it also tried at 24 other places. Another learned potential climbed from 32 copies of the lowest tops. DFT tried 2 of the lowest paths, and a lower one may exist. Moves between sites and conformers are taken to be faster than the step. One calculator jumped between all these structures, which is the likely cause of any warning on its trajectory's energy.", "known_errors": ["Against 15 barriers of small molecules on Ru, Rh, Ir and NiAl, derived from measurements (three are those of functionals that match molecular beams, one of them RPBE), the mean absolute error was 0.41 eV (46% of the mean size) in rev-vdW-DF2, 0.50 (55%) in r²SCAN+rVV10, 0.35 (39%) in optB88-vdW and 0.16 (18%) in RPBE. On average rev-vdW-DF2 put the 7 from the gas 0.56 eV (77%) too low, the 5 splittings on the surface 0.29 eV (31%) too low and the 3 recombinations 0.28 eV (22%) too high. In rev-vdW-DF2, 29 differences between them of over 0.2 eV (0.87 on average) were 58% off, and 86% had the right sign. So rev-vdW-DF2 missed our pass mark (0.2 eV and 25%, with differences under 50% off and 85% right in sign). RPBE met it. Trends between faces are barely tested. No measured case had a halogen, a precursor or a large ligand, or was on Mo or a silicide.", "A random 162 steps were searched again on PET-MAD alone, about three times as hard and from another seed. In rev-vdW-DF2 its top was over 0.1 eV lower (about 14% of a typical barrier) in 24, and that much higher in 11. Only 10 of the lower ones were converged saddles that lead to the products, and those were at most 0.5 eV lower.", "As a test of the program alone, VASP made r²SCAN+rVV10 single points on the same structures for 1099 steps of smaller fragments without spin. Its barriers differed from our DFT code's by a mean 0.004 eV (0.6% of their mean size), and by at most 0.03."], "outcome": "On the lowest proposed path DFT found no saddle, and its start relaxed straight to the products. The top is no stationary point: DFT relaxed it with its reacting coordinates held where PET-MAD's path was highest, and with springs on any other bond within the adsorbate that was about to part. Its distances from the slab were held too, as a first relaxation slid away from that point or was otherwise unsound.", "top_above_the_free_molecule_eV": {"rev-vdW-DF2": -0.1, "r²SCAN+rVV10": -0.13, "optB88-vdW": -0.14, "RPBE": 0.01, "range": "0.15 eV, of values near zero (0.04 eV without RPBE)", "signs": "too near zero to tell"}, "rates": {"about": "By transition-state theory, at kT/h over the highest in free energy of the top and the two sides, with no tunnelling, diffusion or count of equivalent paths. Where two fragments meet, a constant is per site, and is to be multiplied by both coverages. The adsorbate's atoms vibrate harmonically on a rigid slab, with imaginary modes and those under 50 cm⁻¹ raised to that, which understates the entropy of what is loosely bound.", "°C": [200, 300, 400], "backward": {"rev-vdW-DF2_zero_point_change_to_the_top_eV": 0.08, "rev-vdW-DF2_prefactor_over_the_top_at_300_°C_per_s": "8.6e+13", "log10_rate_constant_per_s": {"rev-vdW-DF2": [2.3, 4.4, 5.8], "r²SCAN+rVV10": [-0.3, 2.2, 4.0], "optB88-vdW": [3.3, 5.2, 6.5], "RPBE": [7.0, 8.2, 9.1], "range": [7.3, 6.0, 5.1], "range_without_RPBE": [3.6, 3.0, 2.5]}}}, "in_rev-vdW-DF2": {"apart": {"BF2*": "B to 1 Rh", "H*": "H to 3 Rh"}, "along_the_path": {"top": {"eV_against_the_top_on_the_structures_mesh": 0.0, "parting_B2–H3_Å": 1.19, "bonded": "no bond to the slab"}, "after": {"eV_against_the_top_on_the_structures_mesh": -1.08, "parting_B2–H3_Å": 2.83, "bonded": "B to 2 Rh; H to 3 Rh"}}, "at_the_top": {"bonds_to_the_slab_Å": "none, and the nearest contact is 3.66 Å", "own_bonds_Å": {"F1–B2": 1.33, "B2–H3": 1.19, "B2–F4": 1.32}, "bader_charge_e": -0.02, "bader_charges_e": {"F1": -0.84, "B2": 2.21, "H3": -0.57, "F4": -0.82}, "work_function_eV": {"clean": 5.43, "with_it": 5.23}, "largest_move_of_a_slab_atom_Å": 0.0, "wavenumbers_cm-1": "59i 23i 6i 14 23 38 521 877 1046 1134 1361 2665", "structure_Å": "F1 0.00 0.00 3.36; B2 0.56 0.45 4.48; H3 0.08 1.34 5.10; F4 1.69 -0.13 4.88"}}, "notes": ["BHF2* has no energy, as it relaxed to BF2* + H*.", "No barrier was sought between the gas and its adsorbed state."], "run_times": ["a search for a fragment's poses with the learned potential PET-MAD (68 atoms): 435 s on 16 vCPUs (AMD EPYC).", "a search for a step's saddles with the learned potential PET-MAD (68 atoms): 1,418 s on 16 vCPUs (Intel Xeon).", "rev-vdW-DF2 search for a saddle and its ends in our DFT code, with the learned potential PET-MAD choosing the steps (68 atoms): 1,794 s on 16 vCPUs (Intel Xeon).", "rev-vdW-DF2 relaxation of a slab in our DFT code (64 atoms): 27 s on 16 vCPUs (AMD EPYC).", "rev-vdW-DF2 single point on a slab in our DFT code, with a search for lower electronic states, 3 runs (64 to 68 atoms): 18 to 459 s each on 16 vCPUs (AMD EPYC, Intel Xeon).", "r²SCAN+rVV10 single point on a slab in our DFT code, with a search for lower electronic states, 2 runs (64 to 68 atoms): 101 to 179 s each on 16 vCPUs (AMD EPYC).", "optB88-vdW single point on a slab in our DFT code, with a search for lower electronic states, 2 runs (64 to 68 atoms): 40 to 75 s each on 16 vCPUs (AMD EPYC).", "RPBE single point on a slab in our DFT code, with a search for lower electronic states, 2 runs (64 to 68 atoms): 29 to 103 s each on 16 vCPUs (AMD EPYC, Intel Xeon).", "searches for saddles and their ends with a learned potential, and not DFT (68 atoms): 18 s on one shared H100.", "rev-vdW-DF2 relaxation of a held top in our DFT code, with the learned potential PET-MAD choosing the steps (68 atoms): 91 s on 16 vCPUs (Intel Xeon).", "rev-vdW-DF2 force constants of an adsorbate by finite differences in our DFT code (68 atoms): 504 s on 16 vCPUs (Intel Xeon)."]}